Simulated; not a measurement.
{"material": "amorphous B₄₉Si₄₀P₁₁ oxide", "nominal_atomic_percent": {"B": 17.44, "O": 64.41, "P": 3.91, "Si": 14.23}, "how_its_cells_were_made": "The learned potential PET-MAD-S 1.6 cooled 6 melts of about 103 atoms (starting temperature 3900 to 4500 K) at 110 to 120 K/ps, with its pressure corrected to DFT's, to 45% of their starting temperature, and then to 300 K in a few ps. VASP, in r²SCAN+rVV10 without spin, then relaxed each glass's atoms and volume at 0 K. Springs kept the hot anions from pairing. So fast a quench leaves more disorder than a real glass has, and the composition may really crystallise or unmix.", "cell": "Number 5 of 6. One cell's values scatter about the glass's.", "atoms_in_the_cell": {"B": 18, "O": 67, "P": 4, "Si": 15}, "structure": {"method": "A learned potential's quench, last relaxed in r²SCAN+rVV10 by our DFT code.", "cubic_cell_side_angstrom": 11.32, "positions_angstrom": {"B": [[0.28, 7.0, 7.56], [5.9, 5.53, 1.14], [7.16, 5.63, 6.6], [6.62, 4.34, 10.31], [7.98, 9.21, 9.52], [11.31, 1.5, 9.09], [4.19, 8.8, 8.4], [3.02, 7.65, 4.06], [3.45, 0.41, 5.47], [6.29, 10.6, 10.73], [10.42, 5.91, 2.55], [9.3, 0.34, 2.75], [9.52, 11.15, 9.12], [4.08, 9.37, 10.87], [8.84, 4.2, 9.07], [11.26, 4.05, 9.26], [2.68, 7.06, 7.76], [2.2, 4.73, 8.39]], "O": [[2.44, 0.17, 6.32], [9.1, 0.21, 7.85], [0.73, 1.05, 8.03], [9.08, 5.62, 2.0], [1.1, 9.34, 1.94], [10.44, 0.65, 9.72], [6.01, 6.86, 1.48], [2.89, 3.62, 8.74], [6.96, 11.16, 0.55], [6.36, 2.25, 8.07], [3.27, 3.73, 11.3], [4.75, 11.3, 5.83], [0.26, 6.37, 6.34], [8.39, 8.01, 2.01], [4.88, 10.42, 11.03], [0.99, 2.6, 3.2], [6.49, 0.35, 9.61], [4.58, 1.96, 9.77], [3.28, 8.9, 0.57], [9.94, 1.43, 3.32], [3.32, 8.69, 3.22], [7.97, 0.24, 2.87], [8.94, 7.07, 11.04], [6.65, 7.33, 3.94], [0.87, 4.89, 8.67], [10.79, 9.15, 4.13], [2.92, 5.72, 7.77], [10.05, 4.6, 9.54], [8.87, 3.22, 8.07], [6.09, 6.44, 6.3], [5.51, 0.47, 2.82], [6.83, 9.38, 10.2], [0.11, 10.3, 6.43], [8.36, 6.15, 6.98], [1.73, 7.27, 4.29], [9.15, 10.87, 5.32], [2.44, 4.44, 2.37], [3.9, 8.66, 9.69], [10.55, 6.25, 3.93], [5.53, 8.96, 5.62], [4.05, 7.01, 4.72], [0.22, 2.75, 9.56], [5.28, 4.48, 9.71], [9.41, 8.47, 6.27], [10.04, 10.67, 2.13], [1.2, 4.72, 4.49], [10.73, 7.07, 1.65], [10.46, 7.22, 8.24], [3.86, 2.31, 2.08], [4.96, 9.87, 7.91], [3.1, 11.07, 2.05], [0.24, 1.53, 5.53], [1.45, 7.59, 7.98], [6.94, 10.69, 6.71], [7.65, 4.73, 9.41], [4.9, 4.81, 1.8], [3.72, 7.92, 7.49], [11.31, 4.7, 2.25], [6.28, 9.4, 2.42], [7.0, 4.28, 6.45], [6.85, 2.74, 10.51], [0.8, 11.31, 3.56], [7.9, 1.78, 6.09], [8.0, 8.28, 8.51], [6.7, 4.96, 0.25], [9.07, 10.05, 9.73], [3.36, 1.06, 4.3]], "P": [[6.12, 1.8, 9.55], [1.12, 4.13, 3.06], [9.24, 6.96, 1.14], [5.52, 10.18, 6.52]], "Si": [[6.82, 7.89, 2.42], [6.69, 10.95, 2.1], [3.97, 0.88, 2.78], [0.01, 10.04, 2.88], [3.71, 3.8, 1.53], [7.56, 2.95, 7.17], [9.03, 7.52, 7.54], [0.85, 0.42, 6.57], [0.57, 6.26, 4.78], [5.57, 7.37, 5.12], [0.12, 1.4, 3.92], [10.21, 9.65, 5.55], [8.3, 0.27, 6.48], [4.02, 3.52, 9.88], [2.71, 9.5, 1.94]]}}, "density": {"method": "The volume that VASP's r²SCAN+rVV10 gave after the learned potential's quench.", "known_error": "It was 4% from the measured density (root mean square) in 45 oxide glasses and dense films.", "g_per_cm3": 2.07}, "thermal_conductivity": {"method": "Calculated by the harmonic theory of Allen and Feldman, in r²SCAN+rVV10 without spin, by our plane-wave PAW DFT code. That relaxed the cell's atoms again at its volume, to 0.003 eV/Å, and found its force constants by perturbation theory, at 500 eV and Γ. They were interpolated to 4×4×4 wavevectors, with the long-ranged forces of the Born charges. A mode's diffusivity sums its couplings to the others by the heat flux, and we gave that sum's delta function a Gaussian's standard deviation of 1.7 meV, which is four spacings of the lower half of the modes. The modes have Bose–Einstein statistics, and the structure is frozen at every temperature. Anharmonicity, the long free paths of sound waves, any electrons' heat and a film's interfaces are left out.", "known_error": "It usually reads low, and it failed its check on films. For about 55 bulk oxide glasses at room temperature, it gave a median 0.8 of the measured value, and 0.65 to 1.1 for eight in ten. About a quarter of those were measured as diffusivities, which we multiplied by our own heat capacities. For 19 oxide and nitride films the median was 0.8 too, but that range was 0.5 to 1.6, and it predicted the changes between one laboratory's films no better than assuming none. In–Zn and In–Ga–Zn oxides read 0.45 to 0.75, and no oxide of Hf or Zr could be checked. Other temperatures are nearly unchecked, and the cold values can be much lower still, as Si₃N₄'s was at 100 K.", "at_300_k_w_per_m_k": 0.751, "along_x_y_and_z_at_300_k_w_per_m_k": [0.898, 0.788, 0.565], "by_temperature_w_per_m_k": {"100 K": 0.379, "150 K": 0.515, "200 K": 0.615, "250 K": 0.691, "300 K": 0.751, "400 K": 0.839, "500 K": 0.901, "600 K": 0.944}}, "dielectric_response": {"method": "Perturbation theory in r²SCAN+rVV10 by our DFT code, on a shifted 2×2×2 mesh, with the ions' part from the harmonic modes at Γ. One soft mode can dominate that part in a cell.", "known_error": "These weren't themselves checked against measurements. In 356 oxide cells both constants were a median 2% above those of a method in VASP, whose static constant erred by about 25% against measured oxides. That one was 1.6 to 1.8 times too high for five of nine films with much La or Zr, and only 0.4 to 0.6 of the four highest measured constants, those of Nb₂O₅, SrTa₂O₆, LaLuO₃ and a bismuth borate.", "electronic_dielectric_constant": 2.14, "static_dielectric_constant": 3.72, "mean_born_charges_e": {"B": 2.32, "O": -1.56, "P": 3.42, "Si": 3.25}}, "run_times": ["r²SCAN+rVV10 relaxation, perturbation theory with a field and Allen–Feldman sums in our DFT code (104 atoms): 396 s on 16 vCPUs (AMD EPYC)."]}